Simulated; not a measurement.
{"fragment": "CH3OH", "formula": "CH4O", "covered_by": "CH3*, 6 in the cell, or 5.9 a nm²", "face": "Ru(0001)", "about": "Part of a network of reactions for the thermal atomic layer deposition of Ru on itself. The slab was cut from the crystal at rev-vdW-DF2's lattice (a = 2.711, c = 4.276 Å), and is 6.4 Å thick, with its lowest 50% of atoms held. In rev-vdW-DF2's tests of this slab with Cl, CO and an adatom, a finer k-mesh than the energies' moved an energy of adsorption by up to 0.01 eV (0.5%), a wider cell (where the site was the same) by 0.01 eV (0.6%), and more held layers by 0.07 eV (3.3%), where the percentages are of those energies' mean size.", "method": "Plane-wave PAW DFT in our DFT code. rev-vdW-DF2 made the structures and vibrations, from starts that learned potentials proposed, and r²SCAN+rVV10, optB88-vdW and RPBE are single points on those structures. optB88-vdW is close kin to rev-vdW-DF2, so their agreement shows little. RPBE has no dispersion, so it binds large fragments too weakly, to the slab and to each other. A star marks what is adsorbed. Energies are electronic, with no zero-point energy unless they say so. PET-MAD ran with D3 dispersion. The slab is Ru64, with its lowest 32 atoms held, in a cell of 1.02 nm² by 22.5 Å, with a dipole correction. Its k-mesh is 2×2 shifted for structures and 3×3 shifted for energies, which are extrapolated from a Gaussian smearing of 0.2 eV. Each energy had a search for lower electronic states. rev-vdW-DF2's also tested for a magnet, and the other methods have spin only where it found one. In a bond or a structure the slab's atoms are marked (s) and the layer's (l), and z is from the slab's highest atom under the layer alone. Atoms count as bonded within 1.22 times the sum of their covalent radii plus 0.1 Å, and hollows of different stacking aren't told apart. Wavenumbers are with the slab held still, so by the reduced mass the stretch of a bond to one of its atoms is too low, by up to about half where that atom is much the lighter. The layer is held still too, so the stretch of a heavy atom's bond to one of its light atoms can be several times too low. The layer's copies are spectators, and whatever the equation names is added to them. Every structure has that same count, which stay whole on the slab but are arranged anew, and its energy is taken against the layer alone, as its own search arranged it, which needn't be the lowest way. What is added can squeeze the spectators into the rest of a small cell, which can cost more than on a wide face at this coverage. Only a metal atom that is added, bare or in a complex, may bond to spectators, and not if one of its ligands is their like. Any other bond to one counts as another species, and so as another step. Whether such a layer would form, or last at a process's temperature, isn't tested here.", "the_layer_alone_in_rev-vdW-DF2": {"copies_by_their_bonds": {"C to 3 Ru": 4, "C to 2 Ru": 2}}, "known_errors": ["Against 9 binding energies of H, O and small molecules on Ru, Rh and Ir, derived from measurements, the mean absolute error was 0.33 eV (29% of the mean size) in rev-vdW-DF2, 0.49 (43%) in r²SCAN+rVV10, 0.33 (29%) in optB88-vdW and 0.29 (25%) in RPBE. In rev-vdW-DF2, all of them were too strong. RPBE's error is mostly that of NH₃ and two alkanes, which it binds too weakly or not at all. In rev-vdW-DF2, 7 differences between them of over 0.2 eV (0.61 on average) were 25% off, and 100% had the right sign. So rev-vdW-DF2 missed our pass mark (0.2 eV and 25%, with differences under 50% off and 85% right in sign). Trends between faces are barely tested. No measured case had a halogen, a precursor or a large ligand, or was on Mo or a compound.", "That check is of clean faces. Among spectators only two values were checked, water's binding among O on Ru and CO's barrier to burning among O on Rh (with 0.44 of a layer, against the measured 0.5), and the mean absolute error was 0.18 eV (20% of the mean size) in rev-vdW-DF2, 0.33 (37%) in r²SCAN+rVV10, 0.18 (21%) in optB88-vdW and 0.27 (30%) in RPBE. These are too few for a pass.", "A lower arrangement may exist. A fragment that is no step's reactant has seldom had such a start.", "Of 161 random states and tops on covered faces, a search twice as long from another seed found one lower by over 0.1 eV for 29 (18%), by 1.12 eV at most, and only a higher one for 25. It found one for 1 of the 2 that had none.", "In 14 random cases with no spin in the narrower cells, VASP's r²SCAN+rVV10 gave the saddles' heights over their two ends within 0.008 eV of this program's on average (1.0% of their mean size), and 0.04 eV at worst."], "search": "The learned potential PET-MAD relaxed 72 starts, and then 48 changes to the lowest. Another learned potential relaxed the lowest again. DFT relaxed 3 of the proposed structures.", "reaction": "CH3OH(g) → CH3OH*", "its_energy_eV": {"covered": {"rev-vdW-DF2": -0.46, "r²SCAN+rVV10": -0.57, "optB88-vdW": -0.63, "RPBE": 0.23, "range": "0.86 eV, 182% of their mean size (0.17 eV without RPBE)", "signs": "differ, but only by RPBE's"}, "clean": {"rev-vdW-DF2": -0.76, "r²SCAN+rVV10": -0.92, "optB88-vdW": -0.78, "RPBE": -0.12}}, "rise_from_the_clean_face_eV": {"rev-vdW-DF2": 0.3, "r²SCAN+rVV10": 0.34, "optB88-vdW": 0.15, "RPBE": 0.36, "range": "0.21 eV, 73% of their mean size (0.19 eV without RPBE)", "signs": "agree"}, "in_rev-vdW-DF2": {"bonded": "O to 1 Ru", "bonded_on_the_clean_face": "O to 1 Ru", "bonds_to_the_slab_Å": {"O5–Ru(s)": [2.29]}, "own_bonds_Å": {"C1–H2": 1.1, "C1–H3": 1.1, "C1–H4": 1.1, "C1–O5": 1.44, "O5–H6": 0.98}, "bader_charge_e": 0.01, "bader_charges_e": {"C1": 0.45, "H2": 0.01, "H3": 0.02, "H4": 0.03, "O5": -1.08, "H6": 0.58}, "work_function_eV": {"the_layer_alone": 3.84, "with_it": 3.67}, "wavenumbers_cm-1": "77 96 134 164 178 261 475 973 1064 1128 1313 1402 1419 1436 2891 2970 3001 3506", "to_the_nearest_spectators_Å": ["H6–C(l) 2.07", "H2–H(l) 2.30", "H4–H(l) 2.38"], "structure_Å": "C1 0.00 0.00 3.11; H2 0.97 -0.40 3.44; H3 -0.63 0.25 3.98; H4 0.18 0.91 2.51; O5 -0.69 -0.95 2.28; H6 -0.36 -1.85 2.49; Ru(s) -0.61 -1.01 -0.01; C(l) 0.64 -3.64 2.19; H(l) 2.60 -1.27 2.07; H(l) -1.96 1.87 2.10"}, "run_times": ["a search for a fragment's layers with the learned potential PET-MAD (120 atoms): 2,572 s on 16 vCPUs (AMD EPYC).", "anneals by molecular dynamics, and relaxations with a learned potential, and not DFT (88 atoms): 100 s on one shared H100.", "relaxations with a learned potential, and not DFT, 2 runs (88 to 94 atoms): 2 s each on one shared H100.", "rev-vdW-DF2 relaxation of a slab in our DFT code, 7 runs (88 to 94 atoms): 51 to 179 s each on 16 vCPUs (AMD EPYC, Intel Xeon).", "rev-vdW-DF2 single point on a slab in our DFT code, with a search for lower electronic states, 3 runs (88 to 94 atoms): 33 to 273 s each on 16 vCPUs (AMD EPYC).", "a search for a fragment's poses with the learned potential PET-MAD (70 atoms): 134 s on 16 vCPUs (AMD EPYC).", "a search for a fragment's poses among spectators with the learned potential PET-MAD (94 atoms): 599 s on 16 vCPUs (AMD EPYC).", "r²SCAN+rVV10 single point on a slab in our DFT code, with a search for lower electronic states, 2 runs (88 to 94 atoms): 124 to 152 s each on 16 vCPUs (AMD EPYC).", "optB88-vdW single point on a slab in our DFT code, with a search for lower electronic states, 2 runs (88 to 94 atoms): 43 to 58 s each on 16 vCPUs (AMD EPYC).", "RPBE single point on a slab in our DFT code, with a search for lower electronic states, 2 runs (88 to 94 atoms): 45 to 46 s each on 16 vCPUs (AMD EPYC).", "rev-vdW-DF2 force constants of an adsorbate by finite differences in our DFT code (94 atoms): 434 s on 16 vCPUs (AMD EPYC)."]}